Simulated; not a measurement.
{"formula": "YMg11Ag", "space_group": "C2/m", "property": "Bader charges", "method": {"name": "r²SCAN, with Bader's analysis of the density", "program": "our DFT code", "known_error": "In our tests on over 100 crystals, our DFT code's and VASP's mean charges of an element differed by 0.01 e in the median, and by about 0.3 e at most, in perchlorates, where our DFT code's match a calculation with all the electrons."}, "notes": ["Sites are numbered by element in the order of the structure's list, and are given only where an element's atoms differ by 0.05 e or more.", "A Bader charge is not an oxidation state: in a salt it's usually smaller, and in an alloy it also counts how the atoms share the space.", "Our own script averages the atoms' charges, and gives any maximum of the density on a bond between two like atoms of a non-metal or metalloid to those atoms.", "Electrons between the atoms, as in an electride, count as an atom's unless the density has a maximum there."], "values": {"mean_charges_e": {"Y": 1.36, "Mg": 0.76, "Ag": -5.28}, "charges_of_unlike_sites_e": {"Mg1": 0.92, "Mg2": 0.7, "Mg3": 0.82, "Mg4": 0.7}, "mean_basin_volumes_Å3": {"Y": 22.7, "Mg": 14.7, "Ag": 67.0}, "electrons_outside_the_atoms_per_formula_unit": 4.47}, "structure": {"cell": {"a": 5.74, "b": 14.378, "c": 7.652, "beta": 111.11}, "sites": [["Y", "2a", 0, 0, 0], ["Mg", "2c", 0, 0, 0.5], ["Mg", "4e", 0.25, 0.25, 0], ["Mg", "8j", 0.0995, 0.3964, 0.2151], ["Mg", "8j", 0.1815, 0.1719, 0.3555], ["Ag", "2d", 0, 0.5, 0.5]], "relaxed_in": "r²SCAN", "starting_structure": "a calculated one from the Alexandria database"}, "ground_state": {"method": "r²SCAN", "program": "our DFT code", "energy_above_hull_meV_per_atom": 4, "magnetic_order": "none"}, "notes_on_the_results": {"notes": ["The density has maxima away from the nuclei, whose 4.47 electrons per formula unit belong to no atom.", "The basins leave out 15% of the cell, where the density is under 0.001 electrons per bohr³ or belongs to no atom."]}, "run_times": {"this_property": ["Our DFT code, r²SCAN single point with Bader charges (13 atoms, 375 k-points): 44 s on 16 vCPUs (AMD EPYC)."]}}